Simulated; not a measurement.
{"formula": "K4MnRu4(CO3)8·8H2O", "space_group": "P-1", "property": "magnetic ground state among collinear orders", "method": {"name": "r²SCAN+U+rVV10 (U = 1.7 eV on Mn)", "program": "dft", "known_error": "On oxides and halides with a U in our tests, it told rightly whether a magnet has a net moment or is an antiferromagnet in 158 of 184, missed measured ordered moments by 0.3 μB on average, and gave an order to 10 of 11 that really have none. Its competing phases and elements may have used any of our builds. Put on one zero, their energies agreed within 0.13 meV per atom in nine of ten, but about one magnetic run in fifty ended in another state."}, "notes": ["The moments are spins alone, and a site's is that within a sphere whose radius is about 0.4 of its atom's shortest bond. That holds only a third to three quarters of a 4d or 5d ion's spin.", "A label such as Ru1 counts that element's sites, in the structure's order."], "caution": "Some of these results are doubtful; see the notes after them.", "structure": {"cell": {"a": 8.611, "b": 8.868, "c": 9.786, "alpha": 91.09, "beta": 109.57, "gamma": 91.75}, "sites": [["K", "2i", 0.1495, 0.8532, 0.6716], ["K", "2i", 0.1963, 0.6043, 0.2697], ["Mn", "1a", 0, 0, 0], ["Ru", "2i", 0.4571, 0.0523, 0.586], ["Ru", "2i", 0.462, 0.4507, 0.0892], ["H", "2i", 0.0214, 0.3047, 0.0709], ["H", "2i", 0.107, 0.2039, 0.6584], ["H", "2i", 0.0882, 0.3499, 0.5738], ["H", "2i", 0.1402, 0.2815, 0.9809], ["H", "2i", 0.2709, 0.5234, 0.6267], ["H", "2i", 0.3154, 0.0523, 0.9925], ["H", "2i", 0.3048, 0.9373, 0.1079], ["H", "2i", 0.3176, 0.4052, 0.5303], ["C", "2i", 0.1891, 0.973, 0.3243], ["C", "2i", 0.1889, 0.5818, 0.8711], ["C", "2i", 0.4094, 0.2412, 0.8441], ["C", "2i", 0.4567, 0.261, 0.3634], ["O", "2i", 0.0252, 0.2747, 0.6088], ["O", "2i", 0.0394, 0.2421, 0.9922], ["O", "2i", 0.0445, 0.6211, 0.8078], ["O", "2i", 0.051, 0.992, 0.2306], ["O", "2i", 0.2187, 0.0156, 0.4583], ["O", "2i", 0.2289, 0.5163, 0.9954], ["O", "2i", 0.2316, 0.4747, 0.5308], ["O", "2i", 0.2561, 0.9609, 0.0055], ["O", "2i", 0.3049, 0.908, 0.2879], ["O", "2i", 0.3026, 0.6085, 0.8125], ["O", "2i", 0.355, 0.1231, 0.7656], ["O", "2i", 0.3909, 0.2525, 0.9708], ["O", "2i", 0.4071, 0.3747, 0.2882], ["O", "2i", 0.4418, 0.2546, 0.4916], ["O", "2i", 0.4769, 0.8496, 0.6831], ["O", "2i", 0.4821, 0.3496, 0.7995]], "relaxed_in": "r²SCAN+U+rVV10 (U = 1.7 eV on Mn)", "starting_structure": "a measured one from the Crystallography Open Database"}, "values": {"magnetic_order": "ferromagnetic", "kind_of_order_is_decided_in_this_method": false, "net_moment_μB_per_formula_unit": 11.0, "magnetisation_T": 0.18, "site_moments_μB": {"Mn": 4.27, "Ru1": 1.06, "Ru2": 1.05}, "list_of_orders": [{"order": "parallel spins", "energy_meV_per_magnetic_atom": 0}, {"order": "Mn opposed to Ru (spins opposed in all of the Mn–Ru1 pairs at 5.10 Å, all of the Mn–Ru2 pairs at 5.40 Å and all at 6.27 Å)", "energy_meV_per_magnetic_atom": 0.1}, {"order": "spins opposed in half of the Mn–Ru1 pairs at 5.10 Å, all of the Mn–Ru2 pairs at 5.40 Å and all at 6.27 Å", "energy_meV_per_magnetic_atom": 0.9}]}, "ground_state": {"method": "r²SCAN+U+rVV10", "program": "dft", "energy_above_hull_meV_per_atom": 3}, "notes_on_the_results": {"notes": ["By their coarse meshes of k-points, the list's energies can be several meV off.", "The lowest orders that were compared lie within 1 meV per magnetic atom of each other, so in this method the crystal would order only below about 10 K, if at all, unless other pairs of spins couple more strongly.", "The magnetic order is undecided, since the lowest states are too close to rank with confidence. One of them has a net moment of 1.0 μB per formula unit, and the values are for another.", "This is the lowest state found from 18 collinear starts. The list's distances and energies, per Mn or Ru atom, are from rougher runs with fewer k-points, on the structure relaxed from parallel spins. With the full k-points, and relaxed only where that promised a gain, the best other state lies 0.1 meV per Mn or Ru atom higher. In the rougher runs, an opposed order at +1.4 meV per Mn or Ru atom has a gap in r²SCAN+U+rVV10 that is 0.06 eV narrower than parallel spins'. The list leaves out further states, from +0.9 up.", "The crystal has moments on Ru, which has no U, and in our tests on such compounds the gap in r²SCAN+U+rVV10 was typically a third of HSE06's.", "The ground state leaves out spin–orbit coupling, which is strong on Ru, and can change or remove the moments, and with them the order and any gap."]}}